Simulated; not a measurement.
{"formula": "NaSmCoWO6", "space_group": "P2_1", "property": "effective masses", "method": {"name": "r²SCAN+U without spin–orbit coupling or phonons, as the bare bands' conductivity masses, averaged over each edge's carriers at 300 K", "program": "Our DFT code and BoltzTraP2 26.3.1"}, "notes": ["A carrier's mass is the harmonic mean over directions.", "The distance to the next band is the least at one k-point, among the states within 0.1 eV of the edge.", "Spin–orbit coupling on its heavy atoms can change the masses markedly.", "Real 4f levels, which are left out, can lie within the gap, and then take the place of a band edge.", "The moments are held in their order, which a real crystal may have lost at 300 K. Another order, even of nearly the same energy, can halve or double a heavy mass.", "Values are capped at 50 mₑ. A heavier mass is only rough, and the interpolation's noise can make it far too light.", "These masses can depend strongly on the U, and with the same U two codes differed by a quarter in one of our tests. Real carriers in such a crystal may hop as small polarons, which are left out.", "The remaining notes are on the crystal's structure and ground state.", "Sm is calculated as trivalent, with its 4f electrons held in the core, so their moment and levels are left out. Its PAW file is pslibrary's, regenerated with an added f projector that was set by agreement with VASP.", "In our tests on oxides, the gap in r²SCAN with a U missed measured ones by 0.5 eV on average, and was about as often too wide as too narrow.", "r²SCAN+U can choose the wrong magnetic order, or give one to a crystal that really has none."], "caution": "Some of these results are doubtful; see the notes after them.", "structure": {"cell": {"a": 5.416, "b": 5.543, "c": 7.83, "beta": 90.3}, "sites": [["Na", "2a", 0.2463, 0, 0.0007], ["Sm", "2a", 0.2626, 0.0902, 0.5002], ["Co", "2a", 0.2505, 0.5388, 0.7525], ["W", "2a", 0.2417, 0.5347, 0.2329], ["O", "2a", 0.0451, 0.2184, 0.7792], ["O", "2a", 0.0716, 0.2409, 0.2149], ["O", "2a", 0.1565, 0.5078, 0.4937], ["O", "2a", 0.33, 0.5648, 0.0107], ["O", "2a", 0.4445, 0.8079, 0.309], ["O", "2a", 0.4726, 0.8347, 0.6927]], "relaxed_in": "r²SCAN+U (U = 2.3 eV on Co and 3 eV on W)", "starting_structure": "a calculated one from the Open Quantum Materials Database"}, "values": {"electron_mass_mₑ": 8.4, "electron_masses_by_direction_mₑ": {"along b": 3.9, "at 13° from a": 13, "at 13° from the normal to the ab plane": "over 50"}, "electron_density_of_states_mass_mₑ": 6.7, "effective_density_of_conduction_states_at_300_K_per_cm3": 4.3e+20, "distance_to_the_next_conduction_band_of_its_spin_eV": 0.04, "hole_mass_mₑ": 5.4, "hole_masses_by_direction_mₑ": {"at 17° from c": 3.0, "along b": 7.3, "at 17° from the normal to the bc plane": 13}, "hole_density_of_states_mass_mₑ": 4.9, "effective_density_of_valence_states_at_300_K_per_cm3": 2.7e+20, "distance_to_the_next_valence_band_of_its_spin_eV": 0.0}, "ground_state": {"method": "r²SCAN+U", "program": "our DFT code", "energy_above_hull_meV_per_atom": 0, "magnetic_order_without_4f_moments": "antiferromagnetic"}, "notes_on_the_results": {"notes": ["Electrons: 3.86 mₑ along b, 12.8 at 13° from a and 55 at 13° from the normal to the ab plane, with a harmonic mean of 8.45. Their density-of-states mass, with all bands and valleys, is 6.69 mₑ. At the edge's own wavevector, the next band of its spin lies 0.16 eV higher. Among the states within 0.1 eV of the edge, that vertical distance falls to about 0.04 eV.", "The magnetic cell is twice as large as the crystal's primitive cell. That folds the bands, so the next band can be the same one, brought from another wavevector."], "on_the_method": {"known_error": "We have no test on magnets or on bands as narrow as its electrons' and holes', whose masses depend strongly on the functional and the U, and whose real carriers often hop as small polarons."}}, "run_times": {"this_property": ["Our DFT code, r²SCAN+U single point with band energies, 7 runs (40 atoms, 96 k-points, spin-polarised): from 4.3 min (bands at 39 k-points) to 15 min (bands at 160 k-points) on 16 vCPUs, summing to 76 min.", "BoltzTraP2, band interpolation and Boltzmann transport (40 atoms, 24 bands, 442 irreducible k-points): 11 s on 4 vCPUs (AMD EPYC).", "Together these used 20 vCPU-hours."]}}